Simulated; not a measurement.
{"formula": "RbRu(NH3)6(ClO4)2Cl2", "space_group": "R-3", "property": "band gap", "method": {"name": "HSE06, without phonons or spin–orbit coupling", "program": "dft", "known_error": "In our one test on a magnet of a 4d or 5d metal HSE06's gap was about 2 eV wider than the measured one, and in 44 magnetic insulators of 3d metals it missed by 0.7 eV on average."}, "notes": ["Excitations within a partly filled d shell can absorb light far below this gap.", "An atomic sphere holds only a third to three quarters of a 4d or 5d ion's spin.", "Coordinates of k are in the reciprocal axes of the conventional cell.", "The remaining notes are on the crystal's structure and ground state.", "r²SCAN+rVV10 can choose the wrong magnetic order, or give one to a crystal that really has none."], "caution": "The crystal's structure or ground state is in some doubt; see the notes after the results.", "values": {"band_gap_eV": 2.78, "gap_type": "direct", "valence_top_at": "zone-boundary point k = (0, 0, 1.5)", "conduction_bottom_at": "zone-boundary point k = (0, 0, 1.5)", "least_direct_gap_eV": 2.78, "sizes_of_the_largest_moments_within_atomic_spheres_μB": {"Ru": 0.72}}, "structure": {"cell": {"a": 7.05, "c": 27.145}, "sites": [["Rb", "3a", 0, 0, 0], ["Ru", "3b", 0, 0, 0.5], ["O", "6c", 0, 0, 0.3681], ["O", "18f", 0.0853, 0.2216, 0.7034], ["N", "18f", 0.0479, 0.5499, 0.1234], ["H", "18f", -0.0065, 0.683, 0.4447], ["H", "18f", 0.0431, 0.4632, 0.0929], ["H", "18f", 0.0855, 0.5502, 0.8554], ["Cl", "6c", 0, 0, 0.1226], ["Cl", "6c", 0, 0, 0.3148]], "relaxed_in": "r²SCAN+rVV10", "starting_structure": "a measured one from the Crystallography Open Database"}, "ground_state": {"method": "r²SCAN+rVV10", "program": "dft", "energy_above_hull_meV_per_atom": 399, "band_gap_eV": 0.95, "magnetic_order": "ferromagnetic", "kind_of_order_is_decided_in_this_method": false}, "notes_on_the_results": {"notes": ["Both edges belong to the minority spin.", "The valence bands are as high at the zone-boundary point k = (0, 0.5, 1), to within 0.01 eV.", "The remaining notes are on the crystal's structure and ground state.", "The magnetic order is undecided, since the lowest states are too close to rank with confidence.", "The ground state leaves out spin–orbit coupling, which is strong on Ru, and can change or remove the moments, and with them the order and any gap."]}, "run_times": {"this_property": ["HSE06 single point with band energies (38 atoms, 25 k-points, bands at 3 k-points, spin-polarised): 38 s on 16 vCPUs (AMD EPYC)."]}}